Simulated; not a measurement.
{"formula": "PdTeIBr", "space_group": "P-1", "property": "orbital make-up of the electronic states", "method": {"name": "r²SCAN+rVV10, with Löwdin's projections of the states", "program": "our DFT code", "known_error": "In our tests on 61 crystals, our DFT code and VASP agreed within 0.05 eV on a centre and 1 point on a share nine times in ten, but another choice of orbitals often changes a share by 10 to 60% of itself, and typically moves a centre by 0.1 eV, or by 0.3 for an early metal's d and 0.7 for a metal's p."}, "notes": ["Our DFT code projects the states on free atoms' orbitals, made orthogonal by Löwdin's method, and our own script averages over energy, so counts and shares are approximate.", "A shell's centre is the mean energy of the middle 80% of its filled states, over all its element's atoms, and its marks are the means around their 10% and 90% points. Its count includes its share of the bonds, so a formally empty shell has one too.", "The shares of the highest filled and the lowest empty state are means over any states that are degenerate with them. Those within 0.3 eV can differ, since a flatter band nearby can outweigh that state.", "The rest of the states lies in shells that aren't named, such as most elements' outer s, or in no orbital, as between the atoms. Most metals' empty p shells aren't projected on, so their neighbours' counts and shares take in part of that weight.", "These states are calculated without spin–orbit coupling, which would split Br 4p, I 5p and Te 5p."], "caution": "The crystal's structure or ground state is in some doubt; see the notes after the results.", "values": {"filled_shells": {"Pd 4d": {"electrons_per_atom": 9.1, "centre_eV": -3.03, "lower_mark_eV": -4.8, "upper_mark_eV": -1.4}, "Te 5s": {"electrons_per_atom": 1.9, "centre_eV": -11.43, "lower_mark_eV": -13.2, "upper_mark_eV": -5.6}, "Te 5p": {"electrons_per_atom": 3.7, "centre_eV": -3.73, "lower_mark_eV": -5.9, "upper_mark_eV": -0.9}, "I 5p": {"electrons_per_atom": 5.2, "centre_eV": -2.71, "lower_mark_eV": -4.8, "upper_mark_eV": -0.7}, "Br 4p": {"electrons_per_atom": 5.3, "centre_eV": -2.49, "lower_mark_eV": -4.9, "upper_mark_eV": -1.1}}, "shares_within_0.3_eV_of_the_valence_band_top_percent": {"I 5p": 44, "Pd 4d": 23, "Te 5p": 16, "Br 4p": 12, "Te 5s": 2, "the rest": 3}, "shares_within_0.3_eV_of_the_conduction_band_bottom_percent": {"Te 5p": 39, "Pd 4d": 25, "I 5p": 17, "Br 4p": 13, "Te 5s": 1, "the rest": 6}, "shares_of_the_highest_filled_state_percent": {"I 5p": 44, "Pd 4d": 22, "Te 5p": 18, "Br 4p": 12, "Te 5s": 2, "the rest": 3}, "shares_of_the_lowest_empty_state_percent": {"Te 5p": 40, "Pd 4d": 23, "Br 4p": 18, "I 5p": 10, "Te 5s": 2, "the rest": 6}}, "structure": {"cell": {"a": 4.112, "b": 6.991, "c": 8.647, "alpha": 69.56, "beta": 84.43, "gamma": 86.17}, "sites": [["Pd", "2i", 0.2455, 0.2534, 0.488], ["Te", "2i", 0.3084, 0.989, 0.3373], ["I", "2i", 0.1848, 0.4699, 0.7005], ["Br", "2i", 0.3012, 0.8062, 0.9242]], "relaxed_in": "r²SCAN+rVV10", "starting_structure": "a calculated one, made by putting other elements into a structure from the Materials Project or the Crystallography Open Database and relaxing it with the learned potential PET-OMat"}, "ground_state": {"method": "r²SCAN+rVV10", "program": "our DFT code", "energy_above_hull_meV_per_atom": 7, "magnetic_order": "none"}, "notes_on_the_results": {"notes": ["Energies are from the valence-band top, and states are counted down to −12 eV, or −17 for Te 5s, Te 5p, I 5p and Br 4p. A shell may have gaps between its marks, so its centre is a mean and needn't be a level. Weight in a distant band can pull a mark far out, and the centre too.", "The remaining notes are on the crystal's structure and ground state.", "In r²SCAN+rVV10, a gap as narrow as this crystal's is often half the real one, or less."]}, "run_times": {"this_property": ["Our DFT code, r²SCAN+rVV10 single point with density of states (8 atoms, 140 k-points, 882-point k-mesh for the density of states): 24 s on 16 vCPUs (AMD EPYC)."]}}